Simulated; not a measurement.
{"formula": "CaIrAl5", "space_group": "P4/mmm", "property": "relaxed structure and formation energy", "method": {"name": "r²SCAN", "program": "dft", "known_error": "On alloys and other crystals with few anions or none in our tests, it missed measured formation enthalpies by 0.05 eV per atom and volumes by 1.5% on average. Its competing phases and elements may have used any of our builds. Put on one zero, their energies agreed within 0.13 meV per atom in nine of ten, but about one magnetic run in fifty ended in another state."}, "notes": ["A learned potential took the relaxation's first steps, and DFT finished it. No distortion of lower symmetry was looked for, except any that an order of spins or orbitals brings, so the crystal may be unstable against one.", "The values with spin–orbit coupling rest on a further run, with no atom moved. All the others leave it out.", "The hull is built from a list of measured and predicted phases of these elements, in the same method. Most of those were relaxed by a learned potential and then loosely by DFT, which in a few left the potential's cell as it was.", "In our tests the cohesive energies of 22 transition metals missed by 0.4 eV per atom on average, and a compound carries its elements' errors in proportion.", "The states at the Fermi level are averaged over about 0.1 eV.", "A label such as Al1 counts that element's sites, in the structure's order.", "The formation energy is relative to fcc Ca, fcc Ir and fcc Al.", "Our list of phases has no other structure of this formula, so none was compared."], "structure": {"cell": {"a": 4.307, "c": 6.855}, "sites": [["Ca", "1a", 0, 0, 0], ["Ir", "1b", 0, 0, 0.5], ["Al", "1c", 0.5, 0.5, 0], ["Al", "4i", 0, 0.5, 0.3051]], "relaxed_in": "r²SCAN", "before_relaxation": {"source": "a calculated one from the Alexandria database", "space_group": "P4/mmm", "cell": {"a": 4.319, "c": 6.94}, "sites": [["Ca", "1a", 0, 0, 0], ["Ir", "1b", 0, 0, 0.5], ["Al", "1c", 0.5, 0.5, 0], ["Al", "4i", 0, 0.5, 0.3049]]}}, "values": {"formation_energy_eV_per_atom": -0.532, "energy_above_hull_meV_per_atom": 72, "cohesive_energy_eV_per_atom": 4.41, "band_gap_eV": 0.0, "states_at_fermi_level_per_eV_per_atom": 0.28, "unenhanced_sommerfeld_coefficient_mJ_per_K2_per_mol_of_atoms": 0.67, "density_g_per_cm3": 4.79, "volume_Å3_per_atom": 18.17, "magnetic_order": "none", "formation_energy_with_spin_orbit_eV_per_atom": -0.529, "band_gap_with_spin_orbit_eV": 0.0, "states_at_fermi_level_with_spin_orbit_per_eV_per_atom": 0.29, "dimensions_of_bonding": 3, "is_polar": false, "nearest_neighbours_Å": {"Ir–Al": 2.53, "Al–Al": 2.67, "Ca–Al": 3.0}, "neighbours": {"Ca": "12 Al (8 at 3.00 and 4 at 3.05 Å)", "Ir": "8 Al at 2.53 Å [cube]", "Al1": "8 Al at 3.00 Å and 4 Ca at 3.05 Å [cuboctahedron]", "Al2": "2 Ir at 2.53 Å, 7 Al (1 at 2.67, 2 at 3.00 and 4 at 3.05 Å) and 2 Ca at 3.00 Å"}, "shortest_distances_of_other_pairs_Å": {"Ca–Ir": 3.43}, "lowest_mixture_of_other_formulas": [{"formula": "CaIr2Al10", "space_group": "Cmcm", "share_of_atoms": 0.531, "formation_energy_eV_per_atom": -0.58, "structure_is_from": "Alexandria"}, {"formula": "Ca2Ir3Al9", "space_group": "Cmcm", "share_of_atoms": 0.286, "formation_energy_eV_per_atom": -0.805}, {"formula": "CaAl2", "space_group": "Fd-3m", "share_of_atoms": 0.184, "formation_energy_eV_per_atom": -0.363, "structure_is_from": "the Materials Project"}], "energy_above_that_mixture_meV_per_atom": 72}, "notes_on_the_results": {"notes": ["No moments survive from a start with parallel spins."]}, "run_times": {"relaxation_and_ground_state": ["The learned potential PET-MAD, first guess at the structure, which DFT may not use (7 atoms): 9 s on 4 vCPUs (Intel Xeon).", "r²SCAN single point, 4 runs (7 atoms): from 6 s (256 k-points, light settings) to 10 s (640 k-points) on 4 vCPUs (AMD EPYC), summing to 33 s.", "r²SCAN relaxation (7 atoms, 294 k-points, 5 steps): 10 s on 4 vCPUs (AMD EPYC).", "r²SCAN relaxation (7 atoms, 640 k-points, 4 steps): 7 s on 16 vCPUs (AMD EPYC).", "r²SCAN single point with band energies (7 atoms, 384 k-points, bands at 179 k-points): 14 s on 4 vCPUs (AMD EPYC).", "r²SCAN single point with density of states (7 atoms, 245 k-points, 1,960-point k-mesh for the density of states): 10 s on 4 vCPUs (AMD EPYC).", "r²SCAN+SOC single point with density of states (7 atoms, 245 k-points, 1,960-point k-mesh for the density of states): 9 s on 16 vCPUs (AMD EPYC).", "Together these used 9.3 vCPU-minutes."]}}